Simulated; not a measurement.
{"formula": "Mg14ZnFeO16", "space_group": "Pmmm", "property": "magnetic ground state among collinear orders", "method": {"name": "r²SCAN+U (U = 2.5 eV on Fe)", "program": "dft", "known_error": "On oxides and halides with a U in our tests, it told rightly whether a magnet has a net moment or is an antiferromagnet in 158 of 184, missed measured ordered moments by 0.3 μB on average, and gave an order to 10 of 11 that really have none. Its competing phases and elements may have used one too. Put on one zero, their energies agreed within 0.13 meV per atom in nine of ten, but about one magnetic run in fifty ended in another state."}, "notes": ["The moments are spins alone, and a site's is that within a sphere whose radius is about 0.4 of its atom's shortest bond.", "A label such as O8 counts that element's sites, in the structure's order.", "In our tests on oxides, the gap in r²SCAN with a U missed measured ones by 0.5 eV on average, and was about as often too wide as too narrow."], "caution": "Some of these results are doubtful; see the notes after them.", "structure": {"cell": {"a": 4.205, "b": 8.451, "c": 8.458}, "sites": [["Mg", "1a", 0, 0, 0], ["Mg", "1e", 0, 0.5, 0], ["Mg", "2o", 0.5, 0.2495, 0], ["Mg", "2p", 0.5, 0.2471, 0.5], ["Mg", "2s", 0.5, 0, 0.2496], ["Mg", "2t", 0.5, 0.5, 0.2474], ["Mg", "4u", 0, 0.2499, 0.25], ["Zn", "1c", 0, 0, 0.5], ["Fe", "1g", 0, 0.5, 0.5], ["O", "1b", 0.5, 0, 0], ["O", "1d", 0.5, 0, 0.5], ["O", "1f", 0.5, 0.5, 0], ["O", "1h", 0.5, 0.5, 0.5], ["O", "2m", 0, 0.2496, 0], ["O", "2n", 0, 0.2462, 0.5], ["O", "2q", 0, 0, 0.2456], ["O", "2r", 0, 0.5, 0.2438], ["O", "4v", 0.5, 0.2503, 0.251]], "relaxed_in": "r²SCAN+U (U = 2.5 eV on Fe)", "starting_structure": "a calculated one from the Materials Project"}, "values": {"magnetic_order": "antiferromagnetic", "kind_of_order_is_decided_in_this_method": true, "net_moment_μB_per_formula_unit": 0.0, "site_moments_μB": {"Fe": [3.43, -3.43], "O8": [0.03, -0.03]}, "list_of_orders": [{"order": "the ground state's order (spins opposed in all of the Fe–Fe pairs at 4.21 Å and none at 8.45 Å)", "energy_meV_per_magnetic_atom": -37}, {"order": "spins opposed in all of the Fe–Fe pairs at 4.21 Å and half at 8.45 Å", "energy_meV_per_magnetic_atom": -37}, {"order": "spins opposed in all of the Fe–Fe pairs at 4.21 Å and all at 8.45 Å", "energy_meV_per_magnetic_atom": -36}, {"order": "spins opposed in none of the Fe–Fe pairs at 4.21 Å and half at 8.45 Å", "energy_meV_per_magnetic_atom": 0.0}, {"order": "parallel spins", "energy_meV_per_magnetic_atom": 0}]}, "ground_state": {"method": "r²SCAN+U", "program": "dft", "energy_above_hull_meV_per_atom": 10}, "notes_on_the_results": {"notes": ["By their coarse meshes of k-points, the list's energies can be several meV off.", "The lowest calculated mixture of competing phases rests on the fitted energy of Fe, with which that metal's compounds are usually off by 0.1 eV for each of its atoms, and seldom by over 0.3. Alloys and other metal-rich compounds of Fe are left out in r²SCAN+U, and one of them might lower the mixture.", "Spins are opposed in all of the Fe–Fe pairs at 4.21 Å. The spins form alternating (100) layers, 4.2 Å apart. The pairs that O bridges at over 140° are Fe–O–Fe at 4.21 Å (180°), all opposed.", "This is the lowest state found from nine collinear starts. The list's distances and energies, per Fe, are from rougher runs with fewer k-points, on the structure relaxed from parallel spins. With the full k-points, and relaxed only where that promised a gain, this state lies 36 meV per Fe below parallel spins. Relaxing this order promised next to no gain, so its structure is the one to which the parallel start relaxed. The list leaves out further states, from +0.1 up.", "The electrons with a U may settle in several states, and the search for others didn't end, so a lower one may have been missed."]}}